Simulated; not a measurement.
{"formula": "Ca3Mg2Cu2As4", "space_group": "P-3m1", "property": "surface energy and band edges", "of": {"face": "(0 0 0 1)", "termination": "Mg, with As at 0.85 Å beneath it as cut"}, "method": {"name": "r²SCAN on a slab, with HSE06 for the band edges that are marked so", "program": "dft", "known_error": "In our tests on ten faces, ionisation energies were on average 0.4 eV off in HSE06 and 0.8 in r²SCAN, and up to 1.1 and 1.7 too low (MgO), and seven faces' affinities 0.3 and 0.4 eV off on average, and up to 0.9 and 1.2; the surface energy is untested."}, "notes": ["The cut breaks 12.9 Mg–As (2.75 Å) bonds per nm², for the two new faces together.", "The slab is bare and stoichiometric. A learned potential (PET-OMat) chose its cut and starting positions, from which r²SCAN relaxed it, with its middle held. A reconstruction may have been missed."], "structure": {"cell": {"a": 4.235, "c": 15.069}, "sites": [["Ca", "1a", 0, 0, 0], ["Ca", "2c", 0, 0, 0.2604], ["Mg", "2d", "1/3", "2/3", 0.4369], ["Cu", "2d", "1/3", "2/3", 0.8689], ["As", "2d", "1/3", "2/3", 0.1302], ["As", "2d", "1/3", "2/3", 0.6195]], "relaxed_in": "r²SCAN", "starting_structure": "a calculated one, made by putting other elements into a structure from the Materials Project or the Crystallography Open Database and relaxing it with the learned potential PET-OMat", "slab": {"atoms": 22, "thickness_A": 30.1, "surface_cell": {"a": 4.23, "b": 4.23, "gamma": 120.0}}}, "values": {"surface_energy_J_per_m2": 0.7, "ionisation_energy_eV": 2.51, "electron_affinity_eV": 1.94, "ionisation_energy_hse06_eV": 2.72, "electron_affinity_hse06_eV": 1.79, "gap_at_face_eV": 0.57, "tensile_surface_stress_averaged_over_directions_N_per_m": 0.7, "outer_atoms_move_out_from_slab_middle_A": {"Mg": -0.12}}, "ground_state": {"method": "r²SCAN", "program": "dft", "energy_above_hull_meV_per_atom": 10, "magnetic_order": "none"}, "notes_on_the_results": {"notes": ["The remaining notes are on the crystal's structure and ground state.", "At its size, the gap in r²SCAN is typically 20 to 40% too narrow, by our tests, and can be under half the real one."]}, "run_times": {"this_property": ["The learned potential PET-OMat, first guess at the structure, which DFT may not use (11 atoms): 13 s on 4 vCPUs (AMD EPYC).", "The learned potential PET-OMat, screening and relaxations of candidate slabs, 3 runs (at most 128 atoms): from 72 s (1 face) to 4.4 min (13 faces) on 16 vCPUs, summing to 6.8 min.", "r²SCAN relaxation in a fixed cell (11 atoms, 36 k-points, cell with vacuum, 3 steps): 10 s on 4 vCPUs (AMD EPYC).", "r²SCAN relaxation in a fixed cell, 5 runs (cell with vacuum): from 10 s (22 atoms, 36 k-points, 2 steps) to 3.7 min (132 atoms, 6 k-points, 5 steps) on 16 vCPUs (AMD EPYC), summing to 7.7 min.", "r²SCAN single point, 6 runs: from 5 s (11 atoms, 16 k-points, cell with vacuum) to 23 s (11 atoms, 154 k-points) on 4 vCPUs (AMD EPYC), summing to 83 s.", "r²SCAN single point, 10 runs: from 10 s (22 atoms, 88 k-points) to 3.7 min (66 atoms, 52 k-points, cell with vacuum) on 16 vCPUs, summing to 13 min.", "r²SCAN single point with band energies, 3 runs (cell with vacuum): from 17 s (22 atoms, 49 k-points, bands at 16 k-points) to 7.7 min (132 atoms, 8 k-points, bands at 14 k-points) on 16 vCPUs (AMD EPYC), summing to 9.4 min.", "r²SCAN single point with band energies (11 atoms, 98 k-points, bands at 1 k-point): 8 s on 4 vCPUs (AMD EPYC).", "HSE06 single point with band energies (11 atoms, 98 k-points, bands at 1 k-point): 23 s on 16 vCPUs (AMD EPYC).", "HSE06 single point, 3 runs (cell with vacuum): from 19 s (11 atoms, 16 k-points) to 3.3 min (33 atoms, 8 k-points) on 16 vCPUs, summing to 5.5 min.", "Together these used 11 vCPU-hours.", "These runs were for 4 cuts of its faces together."]}}